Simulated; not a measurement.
{"formula": "Sr6YAl(BO3)6", "space_group": "R-3", "property": "point defect", "of": {"defect": "Mg on Al's site"}, "method": {"name": "r²SCAN supercell at one k-point, searched from several starting structures in PBEsol, corrected for its size, and set against HSE06's band edges", "program": "VASP 6.6.1, with our DFT code for the band edges and the permittivity, and pydefect 0.10.1 for the correction", "known_error": "Twenty-four acceptors' levels were 0.26 eV from measured ones on average, and mostly too deep, and localised holes were up to 0.8 eV too deep; formation energies were 0.5 eV off for Schottky and Frenkel pairs, nearly all in halides, and a like calculation of neutral oxygen vacancies was 0.8 eV off."}, "notes": ["Charges from +1 to −1 were calculated, in a supercell of 128 atoms whose images lie 12.2 Å apart. There, at one mean-value k-point, away from Γ, VASP relaxed eight defect structures with PBEsol, and then, with r²SCAN, the best at each charge that the defect held. A relaxation stops, often at its first step in the second functional, once it is predicted to gain under 4 meV more in the first or 8 meV in the second, and that gain is counted. One that runs out of steps may have up to 50 meV left. The size correction (after Kumagai and Oba) uses a static permittivity of 10.1 to 10.4 by axis.", "The remaining notes are on the crystal's structure and ground state.", "The gap in r²SCAN is typically 20 to 30% too narrow, by our tests."], "caution": "Some of these results are doubtful; see the notes after them.", "values": {"host_band_gap_eV": 6.82, "stable_charges": [0, -1], "further_charges_may_be_stable": true, "transition_levels": [{"charges": "0/-1", "above_valence_band_eV": 1.43, "below_conduction_band_eV": 5.39, "kind": "hole localised at the defect"}], "formation_energy_with_fermi_level_at_valence_band_top_eV": {"0": 0.82, "-1": 2.25}, "formation_energy_with_fermi_level_in_mid_gap_eV": -1.16, "growth_for_these_energies": {"favours_the_defect": "most", "chemical_potentials_from_elements_at_0_K_eV": {"Mg": -5.25, "Al": -7.31}, "in_equilibrium_with": ["O₂ gas at 1000 K and 1 bar", "solid Sr₃(BO₃)₂ from the Materials Project", "solid YBO₃ from the Materials Project", "solid SrB₂O₄ from the Materials Project", "solid Sr₂Mg(BO₃)₂ from the Materials Project"]}, "unpaired_electrons": {"0": 1, "-1": 0}, "capture_of_a_carrier": {"charge_before": 0, "captures": "electron", "zero_phonon_line_eV": 5.39, "relaxation_energy_eV": 1.31, "mean_phonon_energy_meV": 80, "huang_rhys_factor": 16.4, "classical_barrier_to_nonradiative_capture_eV": 3.19, "emission_peak_if_radiative_eV": 4.09, "emission_width_at_300_K_eV": 0.8}}, "structure": {"cell": {"a": 12.164, "c": 9.089}, "sites": [["Sr", "18f", 0.042, 0.4725, 0.3045], ["Y", "3a", 0, 0, 0], ["Al", "3b", 0, 0, 0.5], ["B", "18f", 0.0573, 0.1901, 0.244], ["O", "18f", 0.0088, 0.2633, 0.195], ["O", "18f", 0.0312, 0.8701, 0.151], ["O", "18f", 0.0413, 0.1494, 0.3884]], "relaxed_in": "r²SCAN", "starting_structure": "a calculated one from the Materials Cloud three-dimensional crystals database, as copied in the data set Massive Atomic Diversity"}, "ground_state": {"method": "r²SCAN", "program": "our DFT code", "energy_above_hull_meV_per_atom": 0, "magnetic_order": "none"}, "notes_on_the_results": {"notes": ["Aligned by the mean electrostatic potential, HSE06's valence-band top lies 0.85 eV below r²SCAN's, and its conduction-band bottom 0.22 eV above r²SCAN's, whose gap is 5.75 eV with the supercell's settings. Unless it is said below, a deep level stays put while those edges move, so its depth changes by that edge's shift.", "At the level (0/−1) the hole is localised on a pair of O that were 2.39 Å apart. Its energy is taken from the orbital that it empties, in the distorted cell with that orbital filled, since r²SCAN would spread it out, and moves with the valence-band top from r²SCAN to HSE06. It isn't known whether the defect can turn positive, since no starting structure put a second hole into the first one's distortion.", "At a charge of −1, it has 6 O at 2.07 Å, where Al had 6 O at 1.92 Å. At a charge of 0 the defect has the localised hole. It is shared by two O, which close from 2.39 to 2.21 Å and hold 46% and 42% of its orbital.", "At a charge of 0 the defect can capture an electron from the conduction-band bottom, which frees 5.39 eV. The atoms then move, by 2.9 amu^½ Å in mass-weighted distance, and give 1.31 eV to phonons, so the emission peaks at 4.09 eV. Of that relaxation, 0.37 eV is the correction for the cell's size, mostly for the ions' polarisation beyond it. The motion and its forces are only those within the cell. By the forces that set off that motion, the phonons' mean energy is 80 meV, and so the Huang–Rhys factor is 16. That makes the band 0.76 eV wide at half its height in the cold, and 0.80 eV at 300 K. The two states' parabolas cross 3.2 eV up, which is the classical barrier to capture without light. Any error in HSE06's gap passes into these energies. Stiff modes rule the phonons' mean energy, so the Huang–Rhys factor is a lower bound. The electron is taken from its band's edge, though by this method it first traps itself in this crystal, by 1.00 eV, which would lower the zero-phonon line by as much. In our tests in GaN, this method's emission peaks were 0.15 to 0.9 eV too low.", "By this method a hole also traps itself in the perfect crystal, by 0.98 eV, so no more than the rest of its depth binds it to the defect.", "O₂ is taken as no richer than at 1000 K and 1 bar, and all else is at 0 K. With the Fermi level less than 4.57 eV below the conduction-band bottom its energy is below zero, so it would form until it had pushed the Fermi level back.", "Only the nearest neighbours are listed, so longer bonds may be left out. HSE06 often makes so wide a gap too narrow, by a few tenths of an eV or, in the widest, by over 2 eV, so levels may lie further from one edge or both than is given, and one just inside the true gap may be missed. The edges' error also passes into the formation energies of charged states, and of those with a shallow or localised carrier."]}, "run_times": {"this_property": ["Our DFT code, r²SCAN single point (32 atoms, 3×3×3 k-mesh): 13 s on 4 vCPUs (AMD EPYC).", "Our DFT code, HSE06 single point with band energies (32 atoms, 3×3×3 k-mesh, bands at 1 k-point): 1.7 min on 16 vCPUs (Intel Xeon).", "Our DFT code, r²SCAN single point with band energies (32 atoms, 4×4×4 k-mesh, bands at 4 k-points): 12 s on 16 vCPUs (Intel Xeon).", "Our DFT code, r²SCAN DFPT Γ-point phonons, permittivity and Born charges with their ground state (32 atoms, 3×3×3 k-mesh, further k-points of its own for the field's response): 59 s on 16 vCPUs (AMD EPYC).", "pydefect, finite-size charge corrections, 12 runs: 2 to 4 s each on 4 vCPUs, summing to 36 s.", "Its runs, timed or not, include those on the perfect crystal, and any on an element, but not those behind its hull of competing phases."]}}